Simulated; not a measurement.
{"material": "amorphous Ga₀.₈Zr₀.₂O₁.₆ on GaN", "family": "amorphous insulators on GaN and silicon carbide", "design": {"channel": "GaN", "host": "Ga", "guest": "Zr", "share": 0.2, "nitrogen": 0}, "what": "one periodic stack of amorphous Ga₀.₈Zr₀.₂O₁.₆ and GaN(0001), with two interfaces", "formula": "Ga156Zr9H18N120O81", "method": "Quenched from the melt with the learned potential PET-MAD, and partly relaxed in r²SCAN with the channel's inner planes held. The barriers use this stack's line-up, HSE06 edges for the channel, and dielectric-dependent PBE0 edges for the vibrating glass. The channel is two mirrored halves, whose backs are capped with hydrogen and face each other across a gap.", "check_against_measurements": {"summary": "Barriers for holes were compared with 18 photoemission values from three groups, mostly of simple oxides on GaN. A change of insulator within one group's values was 0.63 eV off, against 1.03 eV for predicting no change, but among the metal oxides alone it was hardly better than predicting no change. Barriers for electrons failed the same check (1.6 eV off, no better than no change), and oxynitrides, the interface's own dipole and the other properties are unchecked.", "properties": {"barrier for holes": {"bar": "missed, with an error in a change of 0.63 eV, where 0.5 was allowed and predicting no change gives 1.03", "least_change_taken_as_resolved": "0.65 eV"}}, "failed": {"barrier for electrons": "an error in a change of 1.63 eV, against a bar of 0.50 and 1.60 for predicting no change"}}, "known_limit": "Against 12 measured cases on GaN and SiC, ten of this method's conduction edges were within about 0.8 eV, as often high as low. MgO's was about 3 eV too low, and that of an oxide of Al and Ti 1.5 eV too high. So a change in the barrier for electrons between insulators was no better than predicting none.", "caveats": ["By our own rule, a cell is partly crystallised if its cations' strongest Bragg peak is over half a perfect crystal's. Glassy ones have 0.15 to 0.4 of it, and some lie between.", "The hybrid's gaps of these glasses can miss those of real films by about 2 eV either way. Silica's is 9.9 eV against a measured 8.9 (Afanas'ev and Stesmans, 2000), and MgO's barriers on GaN are 2.3 eV for holes and 0.1 for electrons, against a measured 1.2 and 2.8 (Supardan and colleagues, 2019)."], "against_photoemission": "This very pair wasn't compared. In the check's Ga₂O₃ on GaN, the insulator's conduction edge over the channel's valence edge is 0.38 eV below one group's measured value, and the barrier for holes is within 0.1 eV of one group's measured value. This design may miss by another amount.", "quench_ps": 13.8, "partly_crystallised": false, "strongest_bragg_peak_of_the_cations": 0.201, "barriers_ev": {"electrons": 0.536, "holes": 1.436}, "r2scan_gap_at_one_k_point_ev": 2.424, "largest_force_left_ev_angstrom": 0.076, "structure_from_learned_potential": {"lattice_angstrom": [[9.567, 5.524, 0.0], [-9.567, 5.524, 0.0], [0.0, 0.0, 46.035]], "sites_fractional": [["Ga", 0.9911, 0.4881, 0.6093], ["Ga", 0.1661, 0.8348, 0.6093], ["Ga", 0.9988, 0.997, 0.6089], ["Ga", 0.1691, 0.3285, 0.6071], ["Ga", 0.3201, 0.6591, 0.6119], ["Ga", 0.3318, 0.1636, 0.6081], ["Ga", 0.4985, 0.4997, 0.6116], ["Ga", 0.6616, 0.8227, 0.6086], ["Ga", 0.4995, 0.9982, 0.6097], ["Ga", 0.6585, 0.3295, 0.6088], ["Ga", 0.8325, 0.6611, 0.6089], ["Ga", 0.8286, 0.1598, 0.6083], ["N", 0.1569, 0.6613, 0.5964], ["N", 0.3334, 0.9975, 0.5947], ["N", 0.1641, 0.1612, 0.5944], ["N", 0.3317, 0.5012, 0.5961], ["N", 0.4923, 0.825, 0.5976], ["N", 0.4944, 0.3326, 0.5955], ["N", 0.665, 0.6611, 0.5945], ["N", 0.8293, 0.994, 0.5956], ["N", 0.6646, 0.1628, 0.5949], ["N", 0.83, 0.4925, 0.595], ["N", 0.9996, 0.8323, 0.5957], ["N", 0.9988, 0.3258, 0.5952], ["Ga", 0.1656, 0.666, 0.5536], ["Ga", 0.3335, 0.9997, 0.5529], ["Ga", 0.1664, 0.1657, 0.5525], ["Ga", 0.3345, 0.5014, 0.5536], ["Ga", 0.4986, 0.832, 0.554], ["Ga", 0.4995, 0.334, 0.5532], ["Ga", 0.6662, 0.6653, 0.553], ["Ga", 0.8329, 0.999, 0.5531], ["Ga", 0.6663, 0.1663, 0.553], ["Ga", 0.8331, 0.4991, 0.553], ["Ga", 0.0, 0.8331, 0.5532], ["Ga", 0.9997, 0.3325, 0.5528], ["N", 0.0, 0.5, 0.5392], ["N", 0.1667, 0.8333, 0.5392], ["N", 0.0, 0.0, 0.5392], ["N", 0.1667, 0.3333, 0.5392], ["N", 0.3333, 0.6667, 0.5392], ["N", 0.3333, 0.1667, 0.5392], ["N", 0.5, 0.5, 0.5392], ["N", 0.6667, 0.8333, 0.5392], ["N", 0.5, 0.0, 0.5392], ["N", 0.6667, 0.3333, 0.5392], ["N", 0.8333, 0.6667, 0.5392], ["N", 0.8333, 0.1667, 0.5392], ["Ga", 0.0, 0.5, 0.4966], ["Ga", 0.1667, 0.8333, 0.4966], ["Ga", 0.0, 0.0, 0.4966], ["Ga", 0.1667, 0.3333, 0.4966], ["Ga", 0.3333, 0.6667, 0.4966], ["Ga", 0.3333, 0.1667, 0.4966], ["Ga", 0.5, 0.5, 0.4966], ["Ga", 0.6667, 0.8333, 0.4966], ["Ga", 0.5, 0.0, 0.4966], ["Ga", 0.6667, 0.3333, 0.4966], ["Ga", 0.8333, 0.6667, 0.4966], ["Ga", 0.8333, 0.1667, 0.4966], ["N", 0.1667, 0.6667, 0.4827], ["N", 0.3333, 1.0, 0.4827], ["N", 0.1667, 0.1667, 0.4827], ["N", 0.3333, 0.5, 0.4827], ["N", 0.5, 0.8333, 0.4827], ["N", 0.5, 0.3333, 0.4827], ["N", 0.6667, 0.6667, 0.4827], ["N", 0.8333, 1.0, 0.4827], ["N", 0.6667, 0.1667, 0.4827], ["N", 0.8333, 0.5, 0.4827], ["N", 0.0, 0.8333, 0.4827], ["N", 1.0, 0.3333, 0.4827], ["Ga", 0.1667, 0.6667, 0.4402], ["Ga", 0.3333, 1.0, 0.4402], ["Ga", 0.1667, 0.1667, 0.4402], ["Ga", 0.3333, 0.5, 0.4402], ["Ga", 0.5, 0.8333, 0.4402], ["Ga", 0.5, 0.3333, 0.4402], ["Ga", 0.6667, 0.6667, 0.4402], ["Ga", 0.8333, 1.0, 0.4402], ["Ga", 0.6667, 0.1667, 0.4402], ["Ga", 0.8333, 0.5, 0.4402], ["Ga", 0.0, 0.8333, 0.4402], ["Ga", 1.0, 0.3333, 0.4402], ["N", 0.0, 0.5, 0.4263], ["N", 0.1667, 0.8333, 0.4263], ["N", 0.0, 0.0, 0.4263], ["N", 0.1667, 0.3333, 0.4263], ["N", 0.3333, 0.6667, 0.4263], ["N", 0.3333, 0.1667, 0.4263], ["N", 0.5, 0.5, 0.4263], ["N", 0.6667, 0.8333, 0.4263], ["N", 0.5, 0.0, 0.4263], ["N", 0.6667, 0.3333, 0.4263], ["N", 0.8333, 0.6667, 0.4263], ["N", 0.8333, 0.1667, 0.4263], ["Ga", 0.0, 0.5, 0.3838], ["Ga", 0.1667, 0.8333, 0.3838], ["Ga", 0.0, 0.0, 0.3838], ["Ga", 0.1667, 0.3333, 0.3838], ["Ga", 0.3333, 0.6667, 0.3838], ["Ga", 0.3333, 0.1667, 0.3838], ["Ga", 0.5, 0.5, 0.3838], ["Ga", 0.6667, 0.8333, 0.3838], ["Ga", 0.5, 0.0, 0.3838], ["Ga", 0.6667, 0.3333, 0.3838], ["Ga", 0.8333, 0.6667, 0.3838], ["Ga", 0.8333, 0.1667, 0.3838], ["N", 0.1667, 0.6667, 0.3699], ["N", 0.3333, 1.0, 0.3699], ["N", 0.1667, 0.1667, 0.3699], ["N", 0.3333, 0.5, 0.3699], ["N", 0.5, 0.8333, 0.3699], ["N", 0.5, 0.3333, 0.3699], ["N", 0.6667, 0.6667, 0.3699], ["N", 0.8333, 1.0, 0.3699], ["N", 0.6667, 0.1667, 0.3699], ["N", 0.8333, 0.5, 0.3699], ["N", 0.0, 0.8333, 0.3699], ["N", 1.0, 0.3333, 0.3699], ["H", 0.3333, 1.0, 0.3477], ["H", 0.1667, 0.1667, 0.3477], ["H", 0.3333, 0.5, 0.3477], ["H", 0.5, 0.8333, 0.3477], ["H", 0.6667, 0.6667, 0.3477], ["H", 0.6667, 0.1667, 0.3477], ["H", 0.8333, 0.5, 0.3477], ["H", 0.0, 0.8333, 0.3477], ["H", 1.0, 0.3333, 0.3477], ["Ga", 0.0035, 0.5042, 0.0005], ["Ga", 0.167, 0.8371, 0.0016], ["Ga", 0.9997, 0.0059, 0.9981], ["Ga", 0.1732, 0.3336, 0.9981], ["Ga", 0.3366, 0.6658, 0.9996], ["Ga", 0.3378, 0.1692, 0.0014], ["Ga", 0.4995, 0.4978, 0.9997], ["Ga", 0.6694, 0.836, 0.002], ["Ga", 0.4953, 0.9957, 0.9986], ["Ga", 0.672, 0.3337, 0.0007], ["Ga", 0.8315, 0.6676, 0.0009], ["Ga", 0.8348, 0.1682, 0.9997], ["N", 0.17, 0.6697, 0.0135], ["N", 0.3336, 0.0012, 0.0147], ["N", 0.1694, 0.1668, 0.0137], ["N", 0.3352, 0.4989, 0.0143], ["N", 0.5007, 0.8338, 0.0139], ["N", 0.5055, 0.335, 0.0141], ["N", 0.6645, 0.6647, 0.0141], ["N", 0.8355, 0.0048, 0.0147], ["N", 0.6647, 0.1632, 0.0132], ["N", 0.8355, 0.5022, 0.0145], ["N", 0.9974, 0.8368, 0.0136], ["N", 0.0045, 0.3358, 0.0124], ["Ga", 0.1675, 0.667, 0.0562], ["Ga", 0.3339, 0.0004, 0.0567], ["Ga", 0.1666, 0.1665, 0.056], ["Ga", 0.3334, 0.4995, 0.0562], ["Ga", 0.4997, 0.8335, 0.0562], ["Ga", 0.5008, 0.3339, 0.0565], ["Ga", 0.666, 0.666, 0.0565], ["Ga", 0.8343, 0.0011, 0.0565], ["Ga", 0.6661, 0.1655, 0.0559], ["Ga", 0.8336, 0.5003, 0.0567], ["Ga", 0.9995, 0.8346, 0.0561], ["Ga", 0.0011, 0.3334, 0.0556], ["N", 0.0, 0.5, 0.0703], ["N", 0.1667, 0.8333, 0.0703], ["N", 0.0, 0.0, 0.0703], ["N", 0.1667, 0.3333, 0.0703], ["N", 0.3333, 0.6667, 0.0703], ["N", 0.3333, 0.1667, 0.0703], ["N", 0.5, 0.5, 0.0703], ["N", 0.6667, 0.8333, 0.0703], ["N", 0.5, 0.0, 0.0703], ["N", 0.6667, 0.3333, 0.0703], ["N", 0.8333, 0.6667, 0.0703], ["N", 0.8333, 0.1667, 0.0703], ["Ga", 0.0, 0.5, 0.1128], ["Ga", 0.1667, 0.8333, 0.1128], ["Ga", 0.0, 0.0, 0.1128], ["Ga", 0.1667, 0.3333, 0.1128], ["Ga", 0.3333, 0.6667, 0.1128], ["Ga", 0.3333, 0.1667, 0.1128], ["Ga", 0.5, 0.5, 0.1128], ["Ga", 0.6667, 0.8333, 0.1128], ["Ga", 0.5, 0.0, 0.1128], ["Ga", 0.6667, 0.3333, 0.1128], ["Ga", 0.8333, 0.6667, 0.1128], ["Ga", 0.8333, 0.1667, 0.1128], ["N", 0.1667, 0.6667, 0.1267], ["N", 0.3333, 1.0, 0.1267], ["N", 0.1667, 0.1667, 0.1267], ["N", 0.3333, 0.5, 0.1267], ["N", 0.5, 0.8333, 0.1267], ["N", 0.5, 0.3333, 0.1267], ["N", 0.6667, 0.6667, 0.1267], ["N", 0.8333, 1.0, 0.1267], ["N", 0.6667, 0.1667, 0.1267], ["N", 0.8333, 0.5, 0.1267], ["N", 0.0, 0.8333, 0.1267], ["N", 1.0, 0.3333, 0.1267], ["Ga", 0.1667, 0.6667, 0.1692], ["Ga", 0.3333, 1.0, 0.1692], ["Ga", 0.1667, 0.1667, 0.1692], ["Ga", 0.3333, 0.5, 0.1692], ["Ga", 0.5, 0.8333, 0.1692], ["Ga", 0.5, 0.3333, 0.1692], ["Ga", 0.6667, 0.6667, 0.1692], ["Ga", 0.8333, 1.0, 0.1692], ["Ga", 0.6667, 0.1667, 0.1692], ["Ga", 0.8333, 0.5, 0.1692], ["Ga", 0.0, 0.8333, 0.1692], ["Ga", 1.0, 0.3333, 0.1692], ["N", 0.0, 0.5, 0.1832], ["N", 0.1667, 0.8333, 0.1832], ["N", 0.0, 0.0, 0.1832], ["N", 0.1667, 0.3333, 0.1832], ["N", 0.3333, 0.6667, 0.1832], ["N", 0.3333, 0.1667, 0.1832], ["N", 0.5, 0.5, 0.1832], ["N", 0.6667, 0.8333, 0.1832], ["N", 0.5, 0.0, 0.1832], ["N", 0.6667, 0.3333, 0.1832], ["N", 0.8333, 0.6667, 0.1832], ["N", 0.8333, 0.1667, 0.1832], ["Ga", 0.0, 0.5, 0.2257], ["Ga", 0.1667, 0.8333, 0.2257], ["Ga", 0.0, 0.0, 0.2257], ["Ga", 0.1667, 0.3333, 0.2257], ["Ga", 0.3333, 0.6667, 0.2257], ["Ga", 0.3333, 0.1667, 0.2257], ["Ga", 0.5, 0.5, 0.2257], ["Ga", 0.6667, 0.8333, 0.2257], ["Ga", 0.5, 0.0, 0.2257], ["Ga", 0.6667, 0.3333, 0.2257], ["Ga", 0.8333, 0.6667, 0.2257], ["Ga", 0.8333, 0.1667, 0.2257], ["N", 0.1667, 0.6667, 0.2396], ["N", 0.3333, 1.0, 0.2396], ["N", 0.1667, 0.1667, 0.2396], ["N", 0.3333, 0.5, 0.2396], ["N", 0.5, 0.8333, 0.2396], ["N", 0.5, 0.3333, 0.2396], ["N", 0.6667, 0.6667, 0.2396], ["N", 0.8333, 1.0, 0.2396], ["N", 0.6667, 0.1667, 0.2396], ["N", 0.8333, 0.5, 0.2396], ["N", 0.0, 0.8333, 0.2396], ["N", 1.0, 0.3333, 0.2396], ["H", 0.3333, 1.0, 0.2617], ["H", 0.1667, 0.1667, 0.2617], ["H", 0.3333, 0.5, 0.2617], ["H", 0.5, 0.8333, 0.2617], ["H", 0.6667, 0.6667, 0.2617], ["H", 0.6667, 0.1667, 0.2617], ["H", 0.8333, 0.5, 0.2617], ["H", 0.0, 0.8333, 0.2617], ["H", 1.0, 0.3333, 0.2617], ["O", 0.1154, 0.3847, 0.7635], ["O", 0.243, 0.1091, 0.7002], ["O", 0.9306, 0.0293, 0.8061], ["O", 0.1456, 0.8432, 0.9615], ["O", 0.4162, 0.1034, 0.8577], ["Ga", 0.2482, 0.7623, 0.7991], ["Zr", 0.2324, 0.9743, 0.8741], ["Ga", 0.9295, 0.9879, 0.8847], ["O", 0.5036, 0.0402, 0.7168], ["O", 0.2037, 0.0333, 0.8228], ["O", 0.5828, 0.5994, 0.8056], ["O", 0.5719, 0.6447, 0.9148], ["Ga", 0.6193, 0.3544, 0.7789], ["Ga", 0.7212, 0.7216, 0.9393], ["O", 0.4986, 0.8932, 0.8599], ["O", 0.2127, 0.3403, 0.9591], ["O", 0.066, 0.2318, 0.6945], ["Ga", 0.347, 0.8941, 0.7366], ["O", 0.9337, 0.5056, 0.7533], ["O", 0.2653, 0.2028, 0.7686], ["O", 0.8401, 0.1673, 0.7416], ["O", 0.1897, 0.069, 0.9139], ["Ga", 0.7828, 0.2921, 0.6628], ["O", 0.6804, 0.2483, 0.8529], ["Zr", 0.128, 0.4282, 0.6733], ["O", 0.0818, 0.757, 0.7996], ["O", 0.4387, 0.9643, 0.9605], ["O", 0.3656, 0.1756, 0.961], ["O", 0.6962, 0.7857, 0.7578], ["O", 0.2137, 0.5386, 0.7078], ["Ga", 0.9436, 0.1127, 0.7212], ["Ga", 0.4563, 0.8892, 0.926], ["Ga", 0.8793, 0.122, 0.8329], ["O", 0.6954, 0.2595, 0.7612], ["Ga", 0.1888, 0.0741, 0.7381], ["O", 0.8757, 0.5443, 0.8549], ["O", 0.9971, 0.9995, 0.7402], ["Ga", 0.8293, 0.3818, 0.8323], ["Zr", 0.6122, 0.807, 0.8829], ["O", 0.5018, 0.2199, 0.8027], ["Ga", 0.2823, 0.0039, 0.9412], ["O", 0.6305, 0.4759, 0.7508], ["Ga", 0.8288, 0.8191, 0.7279], ["O", 0.5355, 0.3267, 0.9058], ["Ga", 0.8446, 0.3429, 0.9418], ["O", 0.8329, 0.6511, 0.6476], ["Ga", 0.0189, 0.9277, 0.8201], ["O", 0.7927, 0.202, 0.8107], ["O", 0.2205, 0.3739, 0.9057], ["Zr", 0.3617, 0.0236, 0.674], ["Ga", 0.0331, 0.6159, 0.8784], ["O", 0.0088, 0.7104, 0.907], ["Ga", 0.8237, 0.9879, 0.6633], ["O", 0.1958, 0.3271, 0.6475], ["Ga", 0.9281, 0.6444, 0.7792], ["Zr", 0.742, 0.6074, 0.8375], ["O", 0.8327, 0.6696, 0.9596], ["Ga", 0.5244, 0.3318, 0.9437], ["O", 0.7931, 0.0015, 0.8632], ["O", 0.5077, 0.4824, 0.959], ["O", 0.1943, 0.7829, 0.8621], ["O", 0.9092, 0.7164, 0.744], ["Ga", 0.1436, 0.4571, 0.8326], ["O", 0.2955, 0.7354, 0.7593], ["O", 0.3407, 0.9494, 0.9092], ["O", 0.3847, 0.5172, 0.7586], ["Ga", 0.162, 0.7109, 0.6735], ["Ga", 0.6787, 0.1709, 0.7271], ["O", 0.7018, 0.8485, 0.9631], ["Ga", 0.166, 0.1618, 0.6686], ["O", 0.9647, 0.4212, 0.6493], ["O", 0.5107, 0.5285, 0.6504], ["O", 0.728, 0.7358, 0.8619], ["O", 0.386, 0.7195, 0.9052], ["O", 0.8078, 0.952, 0.7024], ["Ga", 0.8131, 0.0171, 0.9389], ["O", 0.8183, 0.8715, 0.9134], ["O", 0.8277, 0.1794, 0.9589], ["Ga", 0.6833, 0.6515, 0.6633], ["O", 0.1893, 0.8563, 0.6496], ["Ga", 0.5447, 0.2822, 0.8692], ["O", 0.4423, 0.627, 0.8612], ["O", 0.0265, 0.9343, 0.8619], ["O", 0.3063, 0.1426, 0.6479], ["O", 0.741, 0.6617, 0.7022], ["O", 0.8555, 0.7694, 0.8059], ["Ga", 0.3259, 0.7135, 0.8632], ["Ga", 0.7529, 0.8688, 0.795], ["Zr", 0.3674, 0.5342, 0.9306], ["O", 0.6432, 0.3065, 0.6479], ["O", 0.4876, 0.0021, 0.6493], ["O", 0.7691, 0.3228, 0.702], ["O", 0.9932, 0.0505, 0.9597], ["Ga", 0.135, 0.1873, 0.9331], ["O", 0.6402, 0.9287, 0.8088], ["Ga", 0.2493, 0.5598, 0.7455], ["O", 0.2696, 0.9832, 0.7565], ["Zr", 0.5636, 0.0411, 0.8288], ["O", 0.982, 0.5149, 0.9603], ["O", 0.5523, 0.433, 0.8483], ["Zr", 0.9051, 0.3299, 0.7731], ["Ga", 0.5738, 0.5953, 0.765], ["O", 0.3893, 0.9452, 0.8038], ["O", 0.0216, 0.2776, 0.8515], ["O", 0.6907, 0.8216, 0.6486], ["Ga", 0.2547, 0.3529, 0.779], ["O", 0.2689, 0.8451, 0.7005], ["O", 0.1386, 0.5282, 0.8709], ["Ga", 0.9989, 0.6811, 0.9447], ["O", 0.2768, 0.6466, 0.8223], ["O", 0.3446, 0.6448, 0.9608], ["Ga", 0.4441, 0.5104, 0.8343], ["O", 0.9181, 0.3817, 0.9058], ["Zr", 0.839, 0.5441, 0.7161], ["Ga", 0.0457, 0.3345, 0.8913], ["O", 0.7777, 0.4805, 0.8017], ["O", 0.9996, 0.0255, 0.6497], ["O", 0.9985, 0.6018, 0.6922], ["O", 0.9749, 0.1452, 0.9088], ["O", 0.9983, 0.4471, 0.8108], ["O", 0.6836, 0.3363, 0.9596], ["O", 0.2424, 0.6205, 0.6512], ["Ga", 0.3272, 0.0793, 0.7933], ["O", 0.2688, 0.3948, 0.8183], ["O", 0.6409, 0.958, 0.9161], ["O", 0.8069, 0.1395, 0.6502]]}, "structure_after_r2scan": {"lattice_angstrom": [[9.567, 5.524, 0.0], [-9.567, 5.524, 0.0], [0.0, 0.0, 46.035]], "sites_fractional": [["Ga", 0.9939, 0.4907, 0.6095], ["Ga", 0.1682, 0.8364, 0.6096], ["Ga", 0.0006, 0.999, 0.6091], ["Ga", 0.1711, 0.3301, 0.6072], ["Ga", 0.3228, 0.6613, 0.6119], ["Ga", 0.3335, 0.1648, 0.6081], ["Ga", 0.5005, 0.5017, 0.6118], ["Ga", 0.6638, 0.8253, 0.6089], ["Ga", 0.5012, 0.0002, 0.6097], ["Ga", 0.6611, 0.3314, 0.609], ["Ga", 0.8345, 0.6633, 0.609], ["Ga", 0.8305, 0.1622, 0.6086], ["N", 0.1592, 0.663, 0.5965], ["N", 0.335, 0.9989, 0.5947], ["N", 0.166, 0.1627, 0.5944], ["N", 0.3338, 0.5028, 0.5961], ["N", 0.4945, 0.8271, 0.5977], ["N", 0.4967, 0.3344, 0.5957], ["N", 0.6668, 0.6635, 0.5947], ["N", 0.8312, 0.9962, 0.5958], ["N", 0.6667, 0.1648, 0.595], ["N", 0.8325, 0.4948, 0.5952], ["N", 0.0018, 0.8344, 0.5958], ["N", 0.0005, 0.3277, 0.5955], ["Ga", 0.1657, 0.6663, 0.5536], ["Ga", 0.3337, 0.9999, 0.5529], ["Ga", 0.1666, 0.1659, 0.5525], ["Ga", 0.3348, 0.5016, 0.5536], ["Ga", 0.4988, 0.8321, 0.554], ["Ga", 0.4998, 0.3344, 0.5534], ["Ga", 0.6665, 0.6658, 0.5531], ["Ga", 0.8331, 0.9995, 0.5531], ["Ga", 0.6664, 0.1665, 0.553], ["Ga", 0.8333, 0.4994, 0.5531], ["Ga", 0.0003, 0.8335, 0.5533], ["Ga", 1.0, 0.3327, 0.5529], ["N", 0.0, 0.5, 0.5392], ["N", 0.1667, 0.8333, 0.5392], ["N", 0.0, 0.0, 0.5392], ["N", 0.1667, 0.3333, 0.5392], ["N", 0.3333, 0.6667, 0.5392], ["N", 0.3333, 0.1667, 0.5392], ["N", 0.5, 0.5, 0.5392], ["N", 0.6667, 0.8333, 0.5392], ["N", 0.5, 0.0, 0.5392], ["N", 0.6667, 0.3333, 0.5392], ["N", 0.8333, 0.6667, 0.5392], ["N", 0.8333, 0.1667, 0.5392], ["Ga", 0.0, 0.5, 0.4966], ["Ga", 0.1667, 0.8333, 0.4966], ["Ga", 0.0, 0.0, 0.4966], ["Ga", 0.1667, 0.3333, 0.4966], ["Ga", 0.3333, 0.6667, 0.4966], ["Ga", 0.3333, 0.1667, 0.4966], ["Ga", 0.5, 0.5, 0.4966], ["Ga", 0.6667, 0.8333, 0.4966], ["Ga", 0.5, 0.0, 0.4966], ["Ga", 0.6667, 0.3333, 0.4966], ["Ga", 0.8333, 0.6667, 0.4966], ["Ga", 0.8333, 0.1667, 0.4966], ["N", 0.1667, 0.6667, 0.4827], ["N", 0.3333, 1.0, 0.4827], ["N", 0.1667, 0.1667, 0.4827], ["N", 0.3333, 0.5, 0.4827], ["N", 0.5, 0.8333, 0.4827], ["N", 0.5, 0.3333, 0.4827], ["N", 0.6667, 0.6667, 0.4827], ["N", 0.8333, 1.0, 0.4827], ["N", 0.6667, 0.1667, 0.4827], ["N", 0.8333, 0.5, 0.4827], ["N", 0.0, 0.8333, 0.4827], ["N", 1.0, 0.3333, 0.4827], ["Ga", 0.1667, 0.6667, 0.4402], ["Ga", 0.3333, 1.0, 0.4402], ["Ga", 0.1667, 0.1667, 0.4402], ["Ga", 0.3333, 0.5, 0.4402], ["Ga", 0.5, 0.8333, 0.4402], ["Ga", 0.5, 0.3333, 0.4402], ["Ga", 0.6667, 0.6667, 0.4402], ["Ga", 0.8333, 1.0, 0.4402], ["Ga", 0.6667, 0.1667, 0.4402], ["Ga", 0.8333, 0.5, 0.4402], ["Ga", 0.0, 0.8333, 0.4402], ["Ga", 1.0, 0.3333, 0.4402], ["N", 0.0, 0.5, 0.4263], ["N", 0.1667, 0.8333, 0.4263], ["N", 0.0, 0.0, 0.4263], ["N", 0.1667, 0.3333, 0.4263], ["N", 0.3333, 0.6667, 0.4263], ["N", 0.3333, 0.1667, 0.4263], ["N", 0.5, 0.5, 0.4263], ["N", 0.6667, 0.8333, 0.4263], ["N", 0.5, 0.0, 0.4263], ["N", 0.6667, 0.3333, 0.4263], ["N", 0.8333, 0.6667, 0.4263], ["N", 0.8333, 0.1667, 0.4263], ["Ga", 0.0, 0.5, 0.3838], ["Ga", 0.1667, 0.8333, 0.3838], ["Ga", 0.0, 0.0, 0.3838], ["Ga", 0.1667, 0.3333, 0.3838], ["Ga", 0.3333, 0.6667, 0.3838], ["Ga", 0.3333, 0.1667, 0.3838], ["Ga", 0.5, 0.5, 0.3838], ["Ga", 0.6667, 0.8333, 0.3838], ["Ga", 0.5, 0.0, 0.3838], ["Ga", 0.6667, 0.3333, 0.3838], ["Ga", 0.8333, 0.6667, 0.3838], ["Ga", 0.8333, 0.1667, 0.3838], ["N", 0.1667, 0.6667, 0.3699], ["N", 0.3333, 1.0, 0.3699], ["N", 0.1667, 0.1667, 0.3699], ["N", 0.3333, 0.5, 0.3699], ["N", 0.5, 0.8333, 0.3699], ["N", 0.5, 0.3333, 0.3699], ["N", 0.6667, 0.6667, 0.3699], ["N", 0.8333, 1.0, 0.3699], ["N", 0.6667, 0.1667, 0.3699], ["N", 0.8333, 0.5, 0.3699], ["N", 0.0, 0.8333, 0.3699], ["N", 1.0, 0.3333, 0.3699], ["H", 0.3333, 1.0, 0.3477], ["H", 0.1667, 0.1667, 0.3477], ["H", 0.3333, 0.5, 0.3477], ["H", 0.5, 0.8333, 0.3477], ["H", 0.6667, 0.6667, 0.3477], ["H", 0.6667, 0.1667, 0.3477], ["H", 0.8333, 0.5, 0.3477], ["H", 0.0, 0.8333, 0.3477], ["H", 1.0, 0.3333, 0.3477], ["Ga", 0.0033, 0.5053, 0.0007], ["Ga", 0.1669, 0.8384, 0.0016], ["Ga", 0.9997, 0.0076, 0.9983], ["Ga", 0.173, 0.3351, 0.9981], ["Ga", 0.3365, 0.6671, 0.9997], ["Ga", 0.3377, 0.1704, 0.0016], ["Ga", 0.4989, 0.4989, 0.9997], ["Ga", 0.6694, 0.8373, 0.002], ["Ga", 0.4952, 0.9969, 0.9987], ["Ga", 0.6719, 0.335, 0.0006], ["Ga", 0.8313, 0.6687, 0.0009], ["Ga", 0.8344, 0.1694, 0.9999], ["N", 0.1701, 0.6711, 0.0135], ["N", 0.3335, 0.0022, 0.0147], ["N", 0.1696, 0.1683, 0.0137], ["N", 0.3352, 0.5002, 0.0143], ["N", 0.5009, 0.8352, 0.0139], ["N", 0.5057, 0.3364, 0.014], ["N", 0.6646, 0.6661, 0.014], ["N", 0.8357, 0.0062, 0.0147], ["N", 0.6646, 0.1648, 0.0132], ["N", 0.8352, 0.5034, 0.0145], ["N", 0.9974, 0.8379, 0.0136], ["N", 0.0044, 0.3372, 0.0125], ["Ga", 0.1675, 0.6673, 0.0562], ["Ga", 0.3338, 0.0004, 0.0567], ["Ga", 0.1666, 0.1668, 0.056], ["Ga", 0.3334, 0.4996, 0.0562], ["Ga", 0.4999, 0.8338, 0.0562], ["Ga", 0.501, 0.3341, 0.0565], ["Ga", 0.666, 0.6661, 0.0564], ["Ga", 0.8343, 0.0013, 0.0566], ["Ga", 0.666, 0.1657, 0.0559], ["Ga", 0.8334, 0.5005, 0.0567], ["Ga", 0.9994, 0.8347, 0.0561], ["Ga", 0.0012, 0.3337, 0.0557], ["N", 0.0, 0.5, 0.0703], ["N", 0.1667, 0.8333, 0.0703], ["N", 0.0, 0.0, 0.0703], ["N", 0.1667, 0.3333, 0.0703], ["N", 0.3333, 0.6667, 0.0703], ["N", 0.3333, 0.1667, 0.0703], ["N", 0.5, 0.5, 0.0703], ["N", 0.6667, 0.8333, 0.0703], ["N", 0.5, 0.0, 0.0703], ["N", 0.6667, 0.3333, 0.0703], ["N", 0.8333, 0.6667, 0.0703], ["N", 0.8333, 0.1667, 0.0703], ["Ga", 0.0, 0.5, 0.1128], ["Ga", 0.1667, 0.8333, 0.1128], ["Ga", 0.0, 0.0, 0.1128], ["Ga", 0.1667, 0.3333, 0.1128], ["Ga", 0.3333, 0.6667, 0.1128], ["Ga", 0.3333, 0.1667, 0.1128], ["Ga", 0.5, 0.5, 0.1128], ["Ga", 0.6667, 0.8333, 0.1128], ["Ga", 0.5, 0.0, 0.1128], ["Ga", 0.6667, 0.3333, 0.1128], ["Ga", 0.8333, 0.6667, 0.1128], ["Ga", 0.8333, 0.1667, 0.1128], ["N", 0.1667, 0.6667, 0.1267], ["N", 0.3333, 1.0, 0.1267], ["N", 0.1667, 0.1667, 0.1267], ["N", 0.3333, 0.5, 0.1267], ["N", 0.5, 0.8333, 0.1267], ["N", 0.5, 0.3333, 0.1267], ["N", 0.6667, 0.6667, 0.1267], ["N", 0.8333, 1.0, 0.1267], ["N", 0.6667, 0.1667, 0.1267], ["N", 0.8333, 0.5, 0.1267], ["N", 0.0, 0.8333, 0.1267], ["N", 1.0, 0.3333, 0.1267], ["Ga", 0.1667, 0.6667, 0.1692], ["Ga", 0.3333, 1.0, 0.1692], ["Ga", 0.1667, 0.1667, 0.1692], ["Ga", 0.3333, 0.5, 0.1692], ["Ga", 0.5, 0.8333, 0.1692], ["Ga", 0.5, 0.3333, 0.1692], ["Ga", 0.6667, 0.6667, 0.1692], ["Ga", 0.8333, 1.0, 0.1692], ["Ga", 0.6667, 0.1667, 0.1692], ["Ga", 0.8333, 0.5, 0.1692], ["Ga", 0.0, 0.8333, 0.1692], ["Ga", 1.0, 0.3333, 0.1692], ["N", 0.0, 0.5, 0.1832], ["N", 0.1667, 0.8333, 0.1832], ["N", 0.0, 0.0, 0.1832], ["N", 0.1667, 0.3333, 0.1832], ["N", 0.3333, 0.6667, 0.1832], ["N", 0.3333, 0.1667, 0.1832], ["N", 0.5, 0.5, 0.1832], ["N", 0.6667, 0.8333, 0.1832], ["N", 0.5, 0.0, 0.1832], ["N", 0.6667, 0.3333, 0.1832], ["N", 0.8333, 0.6667, 0.1832], ["N", 0.8333, 0.1667, 0.1832], ["Ga", 0.0, 0.5, 0.2257], ["Ga", 0.1667, 0.8333, 0.2257], ["Ga", 0.0, 0.0, 0.2257], ["Ga", 0.1667, 0.3333, 0.2257], ["Ga", 0.3333, 0.6667, 0.2257], ["Ga", 0.3333, 0.1667, 0.2257], ["Ga", 0.5, 0.5, 0.2257], ["Ga", 0.6667, 0.8333, 0.2257], ["Ga", 0.5, 0.0, 0.2257], ["Ga", 0.6667, 0.3333, 0.2257], ["Ga", 0.8333, 0.6667, 0.2257], ["Ga", 0.8333, 0.1667, 0.2257], ["N", 0.1667, 0.6667, 0.2396], ["N", 0.3333, 1.0, 0.2396], ["N", 0.1667, 0.1667, 0.2396], ["N", 0.3333, 0.5, 0.2396], ["N", 0.5, 0.8333, 0.2396], ["N", 0.5, 0.3333, 0.2396], ["N", 0.6667, 0.6667, 0.2396], ["N", 0.8333, 1.0, 0.2396], ["N", 0.6667, 0.1667, 0.2396], ["N", 0.8333, 0.5, 0.2396], ["N", 0.0, 0.8333, 0.2396], ["N", 1.0, 0.3333, 0.2396], ["H", 0.3333, 1.0, 0.2617], ["H", 0.1667, 0.1667, 0.2617], ["H", 0.3333, 0.5, 0.2617], ["H", 0.5, 0.8333, 0.2617], ["H", 0.6667, 0.6667, 0.2617], ["H", 0.6667, 0.1667, 0.2617], ["H", 0.8333, 0.5, 0.2617], ["H", 0.0, 0.8333, 0.2617], ["H", 1.0, 0.3333, 0.2617], ["O", 0.1207, 0.3908, 0.7636], ["O", 0.245, 0.1092, 0.7001], ["O", 0.9384, 0.0378, 0.8061], ["O", 0.1465, 0.8452, 0.9614], ["O", 0.4235, 0.1085, 0.8573], ["Ga", 0.2573, 0.7703, 0.7993], ["Zr", 0.2389, 0.983, 0.874], ["Ga", 0.9339, 0.993, 0.8849], ["O", 0.5097, 0.0477, 0.7168], ["O", 0.2107, 0.0392, 0.8227], ["O", 0.5878, 0.6011, 0.8057], ["O", 0.5746, 0.6492, 0.915], ["Ga", 0.6256, 0.3627, 0.7788], ["Ga", 0.7245, 0.726, 0.9392], ["O", 0.5046, 0.8978, 0.8598], ["O", 0.2119, 0.3431, 0.959], ["O", 0.0756, 0.2388, 0.6949], ["Ga", 0.3546, 0.9003, 0.7366], ["O", 0.9404, 0.5142, 0.7534], ["O", 0.2701, 0.2089, 0.7684], ["O", 0.8483, 0.1773, 0.7414], ["O", 0.1909, 0.0716, 0.914], ["Ga", 0.792, 0.3008, 0.6633], ["O", 0.687, 0.2562, 0.8531], ["Zr", 0.1382, 0.434, 0.6733], ["O", 0.0902, 0.7629, 0.7995], ["O", 0.4404, 0.968, 0.9604], ["O", 0.3648, 0.1774, 0.9611], ["O", 0.7015, 0.7929, 0.7582], ["O", 0.216, 0.5456, 0.708], ["Ga", 0.952, 0.1209, 0.7217], ["Ga", 0.46, 0.8948, 0.9259], ["Ga", 0.8844, 0.1284, 0.8329], ["O", 0.7013, 0.2668, 0.7613], ["Ga", 0.1945, 0.0792, 0.7383], ["O", 0.8826, 0.5517, 0.8546], ["O", 0.0029, 0.0058, 0.7408], ["Ga", 0.836, 0.3888, 0.8323], ["Zr", 0.6169, 0.8122, 0.883], ["O", 0.5061, 0.2301, 0.8025], ["Ga", 0.2834, 0.006, 0.9412], ["O", 0.636, 0.4834, 0.7507], ["Ga", 0.8343, 0.8268, 0.7283], ["O", 0.5307, 0.3251, 0.9059], ["Ga", 0.8457, 0.3448, 0.9419], ["O", 0.8364, 0.6588, 0.6477], ["Ga", 0.0256, 0.9371, 0.8204], ["O", 0.7982, 0.2091, 0.8108], ["O", 0.2247, 0.3801, 0.9055], ["Zr", 0.3667, 0.0273, 0.6741], ["Ga", 0.0401, 0.6249, 0.878], ["O", 0.0089, 0.7111, 0.9071], ["Ga", 0.828, 0.9933, 0.6637], ["O", 0.2022, 0.3299, 0.6474], ["Ga", 0.9356, 0.6521, 0.7794], ["Zr", 0.7482, 0.6138, 0.8375], ["O", 0.8338, 0.6718, 0.9596], ["Ga", 0.5239, 0.3329, 0.9438], ["O", 0.7986, 0.0076, 0.8633], ["O", 0.5062, 0.4828, 0.959], ["O", 0.2006, 0.7909, 0.8625], ["O", 0.9129, 0.7234, 0.7446], ["Ga", 0.1496, 0.4638, 0.8328], ["O", 0.3037, 0.7423, 0.7595], ["O", 0.3461, 0.9569, 0.909], ["O", 0.3903, 0.5238, 0.7586], ["Ga", 0.1667, 0.7139, 0.674], ["Ga", 0.6852, 0.1784, 0.7272], ["O", 0.7048, 0.8517, 0.9631], ["Ga", 0.1709, 0.1649, 0.6687], ["O", 0.9742, 0.4291, 0.6498], ["O", 0.5148, 0.5316, 0.6507], ["O", 0.7338, 0.7417, 0.862], ["O", 0.3887, 0.7251, 0.9053], ["O", 0.8155, 0.9607, 0.7028], ["Ga", 0.8164, 0.0209, 0.9391], ["O", 0.8215, 0.876, 0.9134], ["O", 0.8281, 0.1816, 0.9591], ["Ga", 0.6865, 0.6572, 0.6637], ["O", 0.1955, 0.8585, 0.6497], ["Ga", 0.5495, 0.287, 0.8692], ["O", 0.4481, 0.632, 0.8614], ["O", 0.0339, 0.9445, 0.8619], ["O", 0.311, 0.1454, 0.6479], ["O", 0.7462, 0.6698, 0.7025], ["O", 0.8626, 0.777, 0.8062], ["Ga", 0.3314, 0.719, 0.8637], ["Ga", 0.7613, 0.877, 0.7952], ["Zr", 0.3703, 0.5384, 0.9307], ["O", 0.6524, 0.3148, 0.6481], ["O", 0.4932, 0.0085, 0.6492], ["O", 0.7748, 0.3314, 0.7024], ["O", 0.9946, 0.0535, 0.9598], ["Ga", 0.1369, 0.1899, 0.9334], ["O", 0.6504, 0.9368, 0.8097], ["Ga", 0.2541, 0.5657, 0.7457], ["O", 0.2772, 0.9898, 0.7563], ["Zr", 0.5703, 0.0475, 0.8294], ["O", 0.9823, 0.5168, 0.9605], ["O", 0.5591, 0.4401, 0.8489], ["Zr", 0.9105, 0.3384, 0.7732], ["Ga", 0.5795, 0.6024, 0.7652], ["O", 0.3986, 0.9537, 0.8036], ["O", 0.0275, 0.2829, 0.8516], ["O", 0.6941, 0.827, 0.649], ["Ga", 0.2608, 0.3596, 0.7791], ["O", 0.2761, 0.8489, 0.7007], ["O", 0.1423, 0.5338, 0.871], ["Ga", 0.9996, 0.683, 0.9448], ["O", 0.2837, 0.6539, 0.8228], ["O", 0.3487, 0.6489, 0.9609], ["Ga", 0.4495, 0.5147, 0.8347], ["O", 0.9207, 0.3832, 0.9061], ["Zr", 0.8424, 0.5515, 0.7165], ["Ga", 0.0498, 0.3393, 0.8914], ["O", 0.7847, 0.4872, 0.8016], ["O", 0.0032, 0.0304, 0.6498], ["O", 0.0012, 0.6119, 0.6924], ["O", 0.9781, 0.1499, 0.9091], ["O", 0.0051, 0.4538, 0.8108], ["O", 0.6839, 0.3385, 0.9594], ["O", 0.2508, 0.6253, 0.6515], ["Ga", 0.3342, 0.0865, 0.7932], ["O", 0.2745, 0.4011, 0.8183], ["O", 0.6445, 0.9621, 0.9162], ["O", 0.8125, 0.1457, 0.6505]]}, "definitions": "The barrier for holes is the channel's valence edge less the insulator's, and that for electrons is the insulator's conduction edge less the channel's. By our own rule, the glass's valence edge passes over one filled level for every 20 anions, which in oxides usually puts it 0.2 to 0.7 eV under the highest, and with nitrogen can put it further. Its conduction edge passes over up to as many empty levels that are spread over fewer than ten atoms.", "run_times": ["r²SCAN and HSE06 on the channel's crystal (4 atoms): 11 s on 16 vCPUs (Intel Xeon).", "melt, quench and vibrations of the glass with PET-MAD, 6 runs (117 atoms): 2,547 to 2,969 s each on 4 vCPUs (AMD EPYC).", "r²SCAN relaxation of the glass in the DFT code, 6 runs (117 atoms): 190 to 483 s each on 16 vCPUs (AMD EPYC, Intel Xeon).", "levels of the glass in the DFT code, once with HSE06 and twice with dielectric-dependent PBE0, 6 runs (117 atoms): 322 to 690 s each on 16 vCPUs (AMD EPYC, Intel Xeon).", "melt and quench of the insulator on the channel with PET-MAD, 10 runs (294 atoms): 1,564 to 2,361 s each on 16 vCPUs (AMD EPYC).", "r²SCAN relaxation of the stack in the DFT code, 10 runs (384 atoms): 300 to 1,093 s each on 16 vCPUs (AMD EPYC, Intel Xeon)."]}